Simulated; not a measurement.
{"film": "amorphous In–Ga–Zn oxide (In:Ga:Zn = 2:1:3)", "defect": "a proton", "series": "Protons in whole cells of amorphous In–Ga–Zn oxides, from film to film", "method": "Plane-wave PAW DFT in our DFT code, at the one k-point (¼, ¼, ¼) and at the film's own fixed lattice. r²SCAN found the structures, with the middle of a smooth cutoff at 330 eV in the searches and then at 540 eV. HSE06, DD-PBE0 and HISS are single points at those structures, at 510 eV. DD-PBE0 has 1/ε∞ = 0.26 of exact exchange, by the film's calculated ε∞, and HISS is a double range-separated hybrid. An even number of electrons was relaxed without spin, and then tested for a lower magnetic state in r²SCAN, but not in the hybrids. \"HSE06, relaxed\" has each structure converged again in HSE06. The search alone was at the k-point (½, ½, ½). A site is named by the metals about its O in the perfect film. The proton was relaxed from three starts on every O, and from more on the lower ones, with no anneal of the film. The hydride was relaxed in holes throughout the cell, and again about the lowest. A minimum or a hop wasn't kept if its atoms that move over 0.5 Å are 20 or more, and form a chain across the cell, and so join their own images. A glass can relax for good when it's disturbed. So at low or limiting minima the defect was undone and the film relaxed, and any gain of over 0.05 eV was added back there, and at each minimum that is nearer to that film than to the first. That test can miss a gain, so a low site may still owe some of its depth to one. It can also find a gain that a form hadn't taken, which puts that form too high. At −1, H was also searched throughout the cell as a hydroxyl beside two electrons that metals trap, mostly by drawing two metals together as the O between them made way. That search was at (¼, ¼, ¼), and passed over any form whose undoing left the glass itself lower. Each such form has its own correction for images. It had no hops, so how fast it arises is unknown. The table's energies are r²SCAN single points at 540 eV on the search's structures. An O's lowest minimum may also be one that the search for hops came upon, and the low sites were searched hardest. The cell's lowest were relaxed again at 540 eV. A linear fit of ours, of the hybrids' energies to interatomic distances, then picked any further minima of charge +1 that a hybrid might put under the lowest, and up to three of those were converged too. One was passed over if it lay in another relaxed film, or if its own or a neighbour's undoing showed a gain in r²SCAN, or by that fit one of over half its depth in a hybrid. No value is the fit's. A formation energy has the Fermi level at the same method's conduction edge, with the atoms at rest, counts O from ½O₂ and H from ½H₂, and has Kumagai and Oba's correction for a charge's images, as the mean over the cell's converged structures at that charge. The level is the Fermi level at which the lowest forms that were found at the two charges tie, wherever they lie in the cell. It's counted from that edge, so one in the gap is negative. Lengths, charges and harmonic wavenumbers are r²SCAN's. In, Ga and Zn count as bonded to O within 2.65, 2.35 and 2.5 Å, and to H within 2.45, 2.2 and 2.25. A bond to O is broken or made if it passes that by 0.15 Å on both sides.", "film's_making": "The film is modelled by 7 cubic, periodic and stoichiometric cells of 162 atoms, with no surface and no hydrogen of their own. A learned potential cooled each from a melt, at 10 K/ps from 1,900 to 700 K, at no pressure. 3 more of this film's cells were dropped for beginning to crystallise. r²SCAN relaxed the cells to zero pressure, though a cube keeps a shear stress of about 1 GPa, and aged them: it put a vacancy (neutral, and +2) or a proton at each O, or a hydride beside each metal atom, relaxed, undid that and relaxed again, and kept any form that was over 0.04 eV lower with no O–O or metal–metal bond. A wider search can still find lower ones. A sputtered or ALD film isn't made so, and its structure may differ.", "known_errors": "In six cells of different compositions, r²SCAN's search for the proton went on with more starts at every O and about 70% more hops, which lowered the lowest site in one, by 0.06 eV. An anneal by a learned potential, of 32 ps at up to 900 K, then led to a deeper site in two, by 0.12 and 0.18 eV (9 and 15% of the long-range barrier), or in all six, by up to 0.5, if changes that span the cell count. None of those cells was of lowered density. Some of a site's depth in a hybrid may be a gain of the film's that r²SCAN lacks. The remaining tests were of defects at single sites in such films. Forms in five compositions were relaxed again in cells eight times as large, in r²SCAN at the lower cutoff and with no new search. Some bare vacancies then gave their electrons to the band, and fell by 0.4 to 1.5 eV (30% of r²SCAN's gap or more), so the small cell can hold forms that a film wouldn't. They were all three neutral ones whose filled level lay within 0.3 eV of the conduction edge, three of 13 from there to 0.7, and seven of nine at +1 within 0.6, but none of 13 deeper forms. With electrons kept at the defect, 39 levels moved by 0.05 eV (root mean square; 4% of that gap), and 81 formation energies by 0.06, but 20 others, in which more than five atoms move over 0.5 Å, by 0.18 (15%). At the same structures, 16 r²SCAN levels differed in VASP by 0.04 eV, and 40 formation energies by 0.07 (root mean squares; 3 and 5% of the gap). From each method's conduction edge, 29 levels lay on average 0.57 eV higher in r²SCAN than in the RPA with G₀W₀'s edge, and 0.40 higher in HSE06 (19 and 14% of G₀W₀'s gap). DD-PBE0's and HISS's differed from the RPA's by 2 and 5% of it (root mean squares), though their gaps are 17% wider. Those tests were made before the hydroxyl was searched at −1. With about twice the starts its energy stayed within 0.05 eV at 17 of 24 sites, fell at six, by up to 0.3 eV (about 25% of r²SCAN's gap), and rose at one, by 0.4. A site then also starts from the whole cell's other minima, which lowered about one in eight, by a median of 0.3 eV and up to 1.2. Others may be missed by as much. In cells eight times as large, 20 forms with two electrons trapped beside one H were relaxed again too. Five of the nine whose filled level lay over r²SCAN's conduction edge or within 0.3 eV of it gave them to the band, but none of 11 deeper ones. With their electrons kept, their levels moved by 0.05 eV (root mean square; 3% of r²SCAN's gap). With the hydroxyl, 13 r²SCAN levels differed in VASP by 0.02 eV (2% of the gap), and 11 lay on average 0.57 eV over the RPA's, HSE06's 0.36 over, DD-PBE0's 0.04 under and HISS's 0.06 over (19, 12, 1 and 2% of G₀W₀'s gap). The correction for images puts its whole charge at the H, which by a model of two point charges lowers its level by about 0.02 eV.", "lab_check": "We found no measured thermodynamic level or formation energy of this defect in an amorphous film, so those and their trends with composition are unchecked. r²SCAN and HSE06 make H a shallow donor in crystalline ZnO, In₂O₃ and β-Ga₂O₃, as H or muonium is observed to be, while DD-PBE0 and HISS put its (+1/−1) level 0.3 eV under β-Ga₂O₃'s conduction edge. In dense amorphous InGaZnO₄ each method makes the lowest H⁺ stabler than the lowest H⁻ up to the conduction edge, in all eight cells, and in HSE06 no neutral atom was stable at any of 58 sites, as measured carriers and muons imply. A hydroxyl beside two trapped electrons, which was searched after that check, is stabler than the cell's lowest H⁺ at the edge in one of them in DD-PBE0 and HISS, and in none in r²SCAN or HSE06. With no bar set, H⁻'s filled level there (at the 50 or so sites where it stood out from the valence band) was on average 27% shallower in HSE06 than a measured state that grows with H but may be OH's, and 3 to 6% deeper in HISS and DD-PBE0. Five of hydrogen's harmonic wavenumbers in crystalline ZnO and In₂O₃ were 5.3% from measured ones in r²SCAN (root mean square, with the stretches' anharmonicity taken out), which just misses our bar of 5%. HSE06's gap of amorphous InGaZnO₄ is 21% under measured ones, and DD-PBE0's and HISS's are 8 to 9% over.", "cell": {"name": "cell 6", "atoms": "In24 Ga12 Zn36 O90", "side_Å": 12.56, "film's_density_g/cm³": 6.06, "defects_per_cm³": "5e+20"}, "table_in_r²SCAN": {"columns": "the O and its metals; and at its lowest minimum, H's distances to that O and to the next in Å, the furthest move of an atom of the film in Å, and the energy. Energies are in eV, over the table's lowest.", "rows": ["72 InGaZn2 0.998 1.84 0.6 1.64", "73 In2GaZn 0.991 1.76 0.6 1.90", "74 In3Zn 0.975 2.00 0.5 0.55", "75 In3 0.991 1.89 0.7 0.87", "76 In4 0.990 1.86 0.7 1.47", "77 InGa2 1.017 1.53 0.9 0.87", "78 GaZn3 1.013 1.60 1.0 0.93", "79 In2Zn2 0.988 1.72 1.2 0.93", "80 In2Ga 0.992 1.80 0.4 1.17", "81 In2Zn2 0.975 2.19 1.0 1.29", "82 In2Zn2 0.972 2.32 0.4 0.81", "83 InGaZn2 0.983 1.87 1.0 1.59", "84 In3Zn 1.003 1.67 1.9 0.69", "85 InGaZn2 1.031 1.49 0.6 1.37", "86 In2GaZn 0.977 1.90 0.6 0.87", "87 InZn4 1.038 1.51 1.2 1.36", "88 InGa2Zn 0.968 2.42 0.9 2.05", "89 InGaZn2 0.999 1.64 0.7 0.84", "90 In2Zn2 0.997 1.79 0.7 1.35", "91 In2Ga 1.005 1.57 0.7 0.63", "92 InZn3 0.978 1.90 0.9 0.86", "93 In2Zn2 0.967 2.41 1.2 0.91", "94 Zn4 0.978 1.93 0.8 1.26", "95 In2Ga 1.005 1.71 1.5 0.82", "96 InGaZn2 1.027 1.54 0.9 1.07", "97 InGa2Zn 0.974 2.26 0.5 1.55", "98 In2GaZn2 0.982 1.88 0.9 1.11", "100 In2Zn2 0.979 1.94 0.5 0.79", "101 InGaZn 0.985 1.94 0.3 1.31", "102 InGaZn 0.977 2.32 0.3 1.22", "103 In2GaZn 1.024 1.57 0.8 1.35", "104 InGaZn2 0.968 2.34 1.2 0.68", "105 In2Zn2 0.982 1.85 1.4 0.54", "106 InZn3 0.979 1.84 1.3 0.94", "107 InZn2 0.970 2.58 0.2 1.00", "109 InZn3 0.978 2.01 0.5 0.71", "110 In2Zn2 0.982 1.80 1.9 1.13", "111 InZn3 0.975 2.07 0.7 0.69", "112 In2Zn2 0.970 2.24 0.8 1.82", "113 InGaZn 1.000 1.79 0.3 1.19", "114 InGaZn2 0.973 2.09 1.0 0.76", "115 InGa2 0.970 2.20 0.2 0.85", "116 InZn2 0.991 1.76 1.5 0.78", "117 InZn2 0.998 1.67 0.7 0.76", "118 InGaZn 0.971 2.35 1.0 0.91", "119 In3Zn 1.038 1.45 0.9 1.04", "120 InZn3 1.041 1.49 0.9 0.73", "121 In2Ga 1.000 1.66 0.3 0.91", "122 InZn3 0.972 2.08 0.5 0.53", "123 InGaZn2 1.012 1.57 1.0 1.67", "124 Ga2Zn 0.971 2.02 0.6 1.01", "125 In3Ga 0.992 1.62 0.9 0.60", "126 In3Zn 0.970 2.21 1.1 0.63", "127 In2Zn2 1.002 1.79 0.6 1.10", "128 Zn4 1.005 1.70 3.4 0.54", "129 GaZn3 1.019 1.61 0.9 1.02", "130 In2Zn 0.977 1.87 0.7 0.69", "131 InGaZn2 0.977 2.19 0.4 1.37", "132 In3Zn2 0.995 1.67 0.4 1.12", "133 In2Zn 0.975 2.19 0.2 1.15", "134 InGa2Zn 0.996 1.73 0.9 1.24", "135 In2Zn2 1.055 1.46 0.6 1.42", "136 InZn3 0.973 2.20 0.5 1.35", "137 In3Zn 1.008 1.65 0.8 1.03", "138 In2Ga 0.984 1.98 0.6 0.74", "139 In2Zn2 1.023 1.58 3.2 0.60", "140 InZn3 0.972 2.42 0.4 0.81", "141 InGaZn2 1.036 1.50 0.9 0.72", "142 InGaZn2 0.977 2.16 1.0 1.93", "143 In3Zn 1.008 1.57 1.3 0.12", "144 In2Ga2 0.985 2.07 0.4 1.87", "145 InGaZn2 0.974 1.95 0.5 0.00", "146 InGaZn2 0.976 1.86 0.9 1.30", "147 In2Zn2 1.019 1.52 0.9 1.05", "148 In3Zn 0.998 1.73 0.4 1.23", "149 InZn3 0.972 1.93 0.6 0.88", "150 InZn3 0.987 1.92 1.2 1.30", "151 InZn3 0.985 1.74 0.6 0.56", "152 InGaZn2 1.030 1.57 0.7 1.40", "153 In4 0.979 2.06 0.4 1.29", "154 In3Zn 0.980 1.97 0.5 1.40", "155 InGa2 0.974 1.96 0.8 1.20", "156 Zn4 1.015 1.65 0.9 1.01", "157 GaZn3 1.008 1.66 1.0 1.04", "158 In2Zn2 1.020 1.54 0.9 0.92", "159 InZn2 0.971 2.34 0.2 0.96", "160 InGaZn2 0.982 2.24 0.6 1.39", "161 InZn3 1.000 1.68 0.5 1.78"], "mean_eV": 1.05, "standard_deviation_eV": 0.39, "mean_by_metals_eV": {"In3Zn": "0.84 at 8 sites", "In2Ga": "0.85 at 5 sites", "InZn2": "0.88 at 4 sites", "InZn3": "0.93 at 12 sites", "Zn4": "0.94 at 3 sites", "InGa2": "0.97 at 3 sites", "GaZn3": "1.00 at 3 sites", "In2Zn2": "1.05 at 14 sites", "InGaZn": "1.16 at 4 sites", "InGaZn2": "1.18 at 15 sites", "In2GaZn": "1.37 at 3 sites", "InGa2Zn": "1.61 at 3 sites"}}, "O_on_which_no_minimum_was_kept": {"Ga2Zn": 2}, "cell's_gap_eV": {"r²SCAN": 1.0, "HSE06": 2.11, "DD-PBE0": 2.89, "HISS": 3.0, "HSE06, relaxed": 2.18}, "lowest_at_charge_+1": [{"site": "O 145 (InGaZn2)", "its_metals_in_the_perfect_film_(and_how_many_O_each_has)": "Zn at 1.98 Å (4 O), Zn at 2.07 Å (5 O), Ga at 2.13 Å (5 O), In at 2.18 Å (6 O)", "hydrogen_is": "a hydroxyl", "hydrogen": [{"nearest_O_Å": 0.974, "next_O_Å": 1.96, "between_those_O_Å": 2.8, "nearest_O's_metals": "Zn at 2.03 Å (4 O), Zn at 2.19 Å (6 O), In at 2.27 Å (6 O)", "Bader_charge_e": 0.59}], "H's_wavenumbers_cm⁻¹": [3574, 963, 782], "film's_change": {"furthest_move": "Zn by 0.45 Å", "bonds_broken": "1 Ga–O"}, "atoms_within_3.5_Å_xyz": "H 0.00 0.00 0.00; O -0.95 -0.12 -0.18; O 1.29 0.33 1.43; Zn -0.87 -0.20 -2.37; Ga -0.04 -0.26 2.55; Zn -1.50 -2.07 -0.29; O 0.46 1.14 -2.36; In -1.98 1.65 0.79; O 1.05 -1.71 -2.21; O -1.83 0.26 2.43; O -0.24 2.59 1.80; Ga 1.68 2.20 1.55; O -0.09 -2.10 2.39; Zn 2.33 0.70 -2.12; Zn 0.41 2.85 -1.53; Zn 2.76 -0.88 1.73; O -1.47 2.98 -0.78; O -2.08 -1.73 -2.18", "formation_energy_eV": {"r²SCAN": -1.51, "HSE06": -1.4, "DD-PBE0": -1.07, "HISS": -1.15, "HSE06, relaxed": -1.37}}, {"site": "O 143 (In3Zn)", "its_metals_in_the_perfect_film_(and_how_many_O_each_has)": "Zn at 2.00 Å (4 O), In at 2.07 Å (6 O), In at 2.08 Å (6 O), In at 2.59 Å (6 O)", "hydrogen_is": "a hydroxyl", "hydrogen": [{"nearest_O_Å": 1.008, "next_O_Å": 1.57, "between_those_O_Å": 2.58, "nearest_O's_metals": "In at 2.09 Å (6 O), In at 2.10 Å (6 O)", "Bader_charge_e": 0.62}], "H's_wavenumbers_cm⁻¹": [2845, 1295, 962], "film's_change": {"furthest_move": "In by 1.30 Å", "move_over_0.5_Å": "1 In, 2 Zn, 1 Ga and 1 O", "bonds_broken": "2 In–O, 1 Ga–O and 3 Zn–O", "bonds_made": "1 In–O, 2 Ga–O and 2 Zn–O"}, "atoms_within_3.5_Å_xyz": "H 0.00 0.00 0.00; O 0.11 0.26 -0.97; O -0.03 -0.49 1.50; Zn 1.05 -1.97 0.78; In -1.40 1.69 -1.24; In 2.15 0.29 -1.44; O 2.38 1.36 0.54; O 1.84 -2.01 -1.01; Zn -1.78 -0.78 2.16; O -2.55 -0.26 -1.40; In 1.48 0.66 2.44; O -0.93 -2.88 -0.84; O -1.67 2.63 0.71; O 2.77 -1.12 1.52; In 0.19 -2.24 -2.50", "formation_energy_eV": {"r²SCAN": -1.39, "HSE06": -1.33, "DD-PBE0": -1.0, "HISS": -1.05, "HSE06, relaxed": -1.31}}, {"site": "O 145 (InGaZn2)", "its_metals_in_the_perfect_film_(and_how_many_O_each_has)": "Zn at 1.98 Å (4 O), Zn at 2.07 Å (5 O), Ga at 2.13 Å (5 O), In at 2.18 Å (6 O)", "hydrogen_is": "a hydroxyl", "hydrogen": [{"nearest_O_Å": 0.974, "next_O_Å": 2.0, "between_those_O_Å": 2.84, "nearest_O's_metals": "Zn at 2.00 Å (4 O), In at 2.26 Å (6 O), Ga at 2.27 Å (6 O)", "Bader_charge_e": 0.6}], "H's_wavenumbers_cm⁻¹": [3570, 1000, 697], "film's_change": {"furthest_move": "Zn by 1.06 Å", "move_over_0.5_Å": "2 Zn", "bonds_broken": "3 Zn–O", "bonds_made": "2 Zn–O"}, "atoms_within_3.5_Å_xyz": "H 0.00 0.00 0.00; O -0.74 -0.29 0.57; O 0.45 1.01 -1.67; Zn -0.80 -0.34 -2.25; O 1.66 0.14 1.88; Zn -1.34 -2.15 0.14; Ga 0.03 -0.21 2.70; In -1.90 1.52 1.23; O 1.19 -1.79 -1.83; Zn 2.32 0.57 -1.62; Zn 0.35 2.82 -0.88; O -0.07 1.99 2.34; O -1.94 -1.84 -1.75; O -1.54 2.87 -0.35; Ga 1.87 2.00 2.00; O -1.85 0.10 2.88; O 0.05 -2.15 2.76", "formation_energy_eV": {"r²SCAN": -1.39, "HSE06": -1.22, "DD-PBE0": -0.89, "HISS": -0.87, "HSE06, relaxed": -1.2}}], "lowest_H⁻_at_charge_−1,_from_155_starts": [{"hydrogen_is": "H on metal", "hydrogen": [{"nearest_O_Å": 2.693, "its_metals": "Zn at 1.64 Å (3 O), Zn at 1.69 Å (3 O)", "Bader_charge_e": -0.4}], "H's_wavenumbers_cm⁻¹": [1461, 1246, 624], "film's_change": {"furthest_move": "O by 1.29 Å", "move_over_0.5_Å": "5 O and 1 Zn", "bonds_broken": "1 In–O and 6 Zn–O", "bonds_made": "2 In–O and 3 Zn–O"}, "atoms_within_3.5_Å_xyz": "H 0.00 0.00 0.00; Zn -0.90 1.15 -0.74; Zn 1.18 -0.40 -1.15; Zn -1.75 -1.66 -0.90; O 2.04 1.33 -1.15; O 0.29 -0.92 2.54; Ga 0.61 0.94 2.51; O -1.96 -0.04 -1.93; O -2.08 -1.54 1.07; O 2.44 -1.62 -0.28; O 0.61 2.56 1.53; O -2.61 1.65 0.17; O 2.45 0.73 1.82; O -1.39 1.22 2.64; O 0.92 -0.93 -2.99; O -0.28 -3.00 -1.27; O -0.71 2.37 -2.26; Zn -1.30 2.95 1.33", "formation_energy_eV": {"r²SCAN": 1.01, "HSE06": 0.96, "DD-PBE0": 0.61, "HISS": 0.56, "HSE06, relaxed": 0.93}}, {"hydrogen_is": "H on metal", "hydrogen": [{"nearest_O_Å": 2.544, "its_metals": "Zn at 1.67 Å (3 O), Zn at 1.69 Å (4 O)", "Bader_charge_e": -0.45}], "H's_wavenumbers_cm⁻¹": [1585, 1087, 568], "film's_change": {"furthest_move": "O by 1.28 Å", "move_over_0.5_Å": "3 O, 2 Zn and 1 In", "bonds_broken": "3 In–O and 4 Zn–O", "bonds_made": "2 In–O, 1 Ga–O and 1 Zn–O"}, "atoms_within_3.5_Å_xyz": "H 0.00 0.00 0.00; Zn -1.57 0.01 0.56; Zn 0.49 1.29 -0.98; O 1.62 -0.16 -1.95; Zn 1.72 -1.82 -0.49; Zn 0.45 -1.00 2.40; O 1.67 2.19 0.44; O 0.73 -2.46 1.13; O -1.50 1.81 -1.57; O -2.40 -1.64 -0.18; O -1.45 -0.69 2.44; O 0.07 -2.50 -1.55; O -1.76 1.84 1.51; O 0.98 0.85 2.70; Zn 0.14 2.55 1.66; O 2.97 -0.88 0.86; In 0.08 -0.98 -3.23; In -1.04 -3.26 0.39; In 2.84 1.01 1.73", "formation_energy_eV": {"r²SCAN": 1.11, "HSE06": 1.01, "DD-PBE0": 0.66, "HISS": 0.63, "HSE06, relaxed": 0.98}}], "level_(+1/−1)_with_H⁻_alone_at_−1,_from_the_conduction_edge_eV": {"r²SCAN": 1.26, "HSE06": 1.18, "DD-PBE0": 0.84, "HISS": 0.85, "HSE06, relaxed": 1.15}, "methods_agree_on_its_sign": true, "lowest_hydroxyls_beside_two_trapped_electrons_at_charge_−1,_from_405_starts": [{"hydrogen_is": "a hydroxyl", "hydrogen": [{"nearest_O_Å": 1.005, "next_O_Å": 1.62, "between_those_O_Å": 2.63, "nearest_O's_metals": "Zn at 2.12 Å (4 O), In at 2.24 Å (6 O), In at 2.26 Å (5 O)", "Bader_charge_e": 0.61}], "trapped_electrons": {"of_the_highest_filled_level": "In with 3 O has 22% (and gains 0.74 e), Zn with 4 O has 11% (and gains 0.18 e)", "closest_of_those_metals": "In–Zn at 2.59 Å, against 3.09 in the perfect film"}, "H's_wavenumbers_cm⁻¹": [2892, 1150, 1015], "film's_change": {"furthest_move": "O by 0.98 Å", "move_over_0.5_Å": "3 O and 2 Zn", "bonds_broken": "2 In–O and 2 Zn–O", "bonds_made": "2 Zn–O"}, "atoms_within_3.5_Å_xyz": "H 0.00 0.00 0.00; O -0.60 -0.33 -0.74; O 0.93 0.52 1.22; Zn 0.77 -0.80 -2.29; Zn 0.18 2.32 1.05; O 2.02 -1.45 -0.79; In -0.11 -0.71 2.53; O -2.06 -0.23 1.77; In -1.17 1.40 -2.07; In -2.60 -1.10 -0.09; O -0.40 2.78 -0.80; In 2.92 -0.08 0.71; O 0.39 -2.59 1.67; Ga 1.14 -2.89 -0.01; O 0.80 1.10 -2.97; O -3.07 0.61 -1.44", "formation_energy_eV": {"r²SCAN": 0.8, "HSE06": 0.57, "DD-PBE0": 0.25, "HISS": 0.3, "HSE06, relaxed": 0.53}, "notes": ["Here, in r²SCAN and HSE06, the highest filled level lies over the conduction edge or within 0.3 eV of it, so in a larger cell the band may take its electrons.", "The film doesn't go back once this form is undone, but in r²SCAN stays 0.10 eV over where it began, which could hide a gain of its own."]}, {"hydrogen_is": "a hydroxyl", "hydrogen": [{"nearest_O_Å": 1.028, "next_O_Å": 1.46, "between_those_O_Å": 2.48, "nearest_O's_metals": "Zn at 1.95 Å (4 O), Zn at 2.20 Å (5 O), In at 2.26 Å (6 O)", "Bader_charge_e": 0.62}], "trapped_electrons": {"of_the_highest_filled_level": "In with 3 O has 29% (and gains 0.80 e)"}, "H's_wavenumbers_cm⁻¹": [2473, 1279, 1117], "film's_change": {"furthest_move": "O by 1.28 Å", "move_over_0.5_Å": "1 O", "bonds_broken": "1 In–O and 1 Zn–O", "bonds_made": "1 Zn–O"}, "atoms_within_3.5_Å_xyz": "H 0.00 0.00 0.00; O -0.73 -0.56 -0.46; O 0.98 0.69 0.82; Zn 0.99 -1.92 -0.51; Zn -0.48 0.08 -2.29; In -2.15 -0.41 1.30; In -0.11 2.48 0.94; Zn 0.95 -0.41 2.46; O 0.94 -2.07 1.52; O -0.37 2.12 -1.74; O 1.36 -0.98 -2.28; O -2.05 1.72 1.13; Zn 2.79 1.20 0.92; O -0.97 -0.27 3.12; O -2.09 -2.48 0.96", "formation_energy_eV": {"r²SCAN": 0.99, "HSE06": 0.8, "DD-PBE0": 0.49, "HISS": 0.62, "HSE06, relaxed": 0.75}, "notes": ["Here, in r²SCAN, HSE06 and relaxed HSE06, the highest filled level lies over the conduction edge or within 0.3 eV of it, so in a larger cell the band may take its electrons."]}], "that_level_with_the_lower_of_H⁻_and_a_hydroxyl_beside_two_trapped_electrons_eV": {"r²SCAN": 1.16, "HSE06": 0.98, "DD-PBE0": 0.66, "HISS": 0.72, "HSE06, relaxed": 0.95}, "methods_agree_on_that_one's_sign": true, "note_on_it": "In r²SCAN and HSE06 it rests on a shallow trap, whose electrons the band may take in a larger cell.", "notes": ["The defect was undone at 42 minima of charge +1, and the film gained under 0.05 eV at each."], "run_times": ["rough r²SCAN relaxations of a search, in our DFT code, 179 runs (162 to 163 atoms): 149 to 2,286 s each on 4 vCPUs (AMD EPYC, Intel Xeon).", "r²SCAN single points at the search's sites, with the search for lower states, in our DFT code, 4 runs (163 atoms): 2,605 to 5,264 s each on 8 vCPUs (AMD EPYC, Intel Xeon).", "r²SCAN single points at the search's sites, with the search for lower states, in our DFT code (163 atoms): 18 s on one H100.", "r²SCAN relaxation and single point, in our DFT code, 11 runs (162 to 163 atoms): 141 to 461 s each on 8 vCPUs (AMD EPYC, Intel Xeon).", "single points in HSE06, DD-PBE0, HISS, with the search for lower states, in our DFT code, 2 runs (163 atoms): 937 to 1,523 s each on 16 vCPUs (Intel Xeon).", "HSE06 relaxation and single point, in our DFT code, 2 runs (163 atoms): 519 to 923 s each on 16 vCPUs (Intel Xeon).", "single points in HSE06, DD-PBE0, HISS, with the search for lower states, in our DFT code (162 atoms): 43 s on one H200.", "HSE06 relaxation and single point, in our DFT code (162 atoms): 19 s on one H200.", "rough r²SCAN relaxations of a search, in our DFT code (162 atoms): 36 s on 8 vCPUs (AMD EPYC).", "single points in r²SCAN, HSE06, DD-PBE0, HISS, with the search for lower states, in our DFT code (162 atoms): 98 s on one H200.", "single points in HSE06, with the search for lower states, in our DFT code (162 atoms): 36 s on one H200.", "single points in HSE06, DD-PBE0, HISS, with the search for lower states, in our DFT code, 18 runs (163 atoms): 39 to 56 s each on one H100.", "HSE06 relaxation and single point, in our DFT code, 7 runs (163 atoms): 22 to 27 s each on one H100.", "the whole cell's rough r²SCAN force constants, by finite differences, in our DFT code, 12 runs (163 atoms): 5,136 to 22,070 s each on 4 vCPUs (AMD EPYC, Intel Xeon).", "the whole cell's rough r²SCAN force constants, by finite differences, in our DFT code, 4 runs (163 atoms): 136 to 147 s each on one H100.", "r²SCAN saddle search and single point, in our DFT code, 11 runs (163 atoms): 264 to 645 s each on 8 vCPUs (Intel Xeon).", "HSE06 saddle search and single point, in our DFT code, 11 runs (163 atoms): 27 to 40 s each on one H100.", "the molecule H₂ in each method, in our DFT code (2 atoms): 46 s on one H200.", "r²SCAN force constants by finite differences, in our DFT code, 9 runs (163 atoms): 247 to 1,170 s each on 8 vCPUs (AMD EPYC, Intel Xeon)."]}